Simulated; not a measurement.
{"formula": "Cs2ZnTiS4", "space_group": "Fddd", "property": "Bader charges", "method": {"name": "r²SCAN+rVV10, with Bader's analysis of the density", "program": "our DFT code", "known_error": "In our tests on over 100 crystals, our DFT code's and VASP's mean charges of an element differed by 0.01 e in the median, and by about 0.3 e at most, in perchlorates, where our DFT code's match a calculation with all the electrons."}, "notes": ["A Bader charge is not an oxidation state: in a salt it's usually smaller, and in an alloy it also counts how the atoms share the space.", "Our own script averages the atoms' charges, and gives any maximum of the density on a bond between two like atoms of a non-metal or metalloid to those atoms.", "The remaining notes are on the crystal's structure and ground state.", "The gap in r²SCAN+rVV10 is typically 20 to 30% too narrow, by our tests."], "structure": {"origin_choice": 2, "cell": {"a": 5.713, "b": 13.824, "c": 24.591}, "sites": [["Cs", "16g", 0.125, 0.125, 0.4478], ["Zn", "8a", 0.125, 0.125, 0.125], ["Ti", "8b", 0.125, 0.125, 0.625], ["S", "32h", 0.1146, 0.2822, 0.9265]], "relaxed_in": "r²SCAN+rVV10", "starting_structure": "a calculated one from the Alexandria database"}, "values": {"mean_charges_e": {"Cs": 0.83, "Zn": 0.87, "Ti": 1.76, "S": -1.07}, "mean_basin_volumes_Å3": {"Cs": 38.6, "Zn": 13.2, "Ti": 9.9, "S": 35.5}}, "ground_state": {"method": "r²SCAN+rVV10", "program": "our DFT code", "energy_above_hull_meV_per_atom": 0, "magnetic_order": "none"}, "run_times": {"this_property": ["Our DFT code, r²SCAN+rVV10 single point with Bader charges (16 atoms, 80 k-points): 18 s on 16 vCPUs (Intel Xeon)."]}}